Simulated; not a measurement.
{"step": "Mo(C6H6)(NH2)* → Mo(NH2)* + C6H6*", "abbreviations": {"C6H6": "benzene, C6H6"}, "face": "β-Mo₂N(001)", "about": "Part of a network of reactions for the thermal atomic layer deposition of Mo2N on itself. The slab was cut from the crystal at rev-vdW-DF2's lattice (a = 4.244, c = 7.987 Å), and is 10.3 Å thick, with its lowest 67% of atoms held and Mo and N outermost. In rev-vdW-DF2 it had the lowest surface energy of 12 endings with the film's own formula, of 8 low-index faces that aren't polar, each in its smallest cell. In rev-vdW-DF2's tests of this slab with Cl, CO and an adatom, a finer k-mesh than the energies' moved an energy of adsorption by up to 0.03 eV (1.3%), a wider cell (where the site was the same) by 0.01 eV (0.4%), and more held layers by 0.01 eV (0.6%), where the percentages are of those energies' mean size. In rev-vdW-DF2 3.5% of the bulk crystal's phonon modes are imaginary, down to 125i cm⁻¹, so it may distort, though this slab didn't. By that functional's static energies this ending would take up more N wherever the film is stable, so a lone fragment here binds to a face that would probably be partly covered. Vibrations are taken on a rigid slab, so by the reduced mass the stretch of a bond to one of its N, other than H's, can be a quarter or more too low. The film is taken to be this form of the crystal, though it may grow in another, or be amorphous.", "method": "Plane-wave PAW DFT in our DFT code. rev-vdW-DF2 made the structures and vibrations, from starts that learned potentials proposed, and r²SCAN+rVV10, optB88-vdW and RPBE are single points on those structures. optB88-vdW is close kin to rev-vdW-DF2, so their agreement shows little, and RPBE has no dispersion, so it binds large fragments too weakly. A star marks what is adsorbed. Each fragment is alone in its cell on a clean face, where a film that grows is crowded and rough. Energies are electronic, with no zero-point energy unless they say so. The slab is Mo72N36, with its lowest 72 atoms held, in a cell of 1.08 nm² by 30 Å, with a dipole correction. Its k-mesh is 2×2 shifted for structures and 3×3 shifted for energies, which are extrapolated from a Gaussian smearing of 0.2 eV. Each energy had a search for lower electronic states. rev-vdW-DF2's also tested for a magnet, and the other methods have spin only where it found one. Wavenumbers are with the slab held still, so by the reduced mass the stretch of a bond to one of its atoms is too low, by up to about half where that atom is much the lighter. Reactants and products are each at their lowest found, and apart, from runs that aren't among those timed here. Atoms count as bonded within 1.22 times the sum of their covalent radii plus 0.1 Å, and hollows of different stacking aren't told apart.", "search": "The learned potential PET-MAD began 64 scans, and refined the lowest. Another learned potential climbed from 32 copies of the lowest tops. DFT tried 4 of the lowest paths, and a lower one may exist. Moves between sites and conformers are taken to be faster than the step. One calculator jumped between all these structures, which is the likely cause of any warning on its trajectory's energy.", "known_errors": ["Against 15 barriers of small molecules on Ru, Rh, Ir and NiAl, derived from measurements (three are those of functionals that match molecular beams, one of them RPBE), the mean absolute error was 0.41 eV (46% of the mean size) in rev-vdW-DF2, 0.50 (55%) in r²SCAN+rVV10, 0.35 (39%) in optB88-vdW and 0.16 (18%) in RPBE. On average rev-vdW-DF2 put the 7 from the gas 0.56 eV (77%) too low, the 5 splittings on the surface 0.29 eV (31%) too low and the 3 recombinations 0.28 eV (22%) too high. In rev-vdW-DF2, 29 differences between them of over 0.2 eV (0.87 on average) were 58% off, and 86% had the right sign. So rev-vdW-DF2 missed our pass mark (0.2 eV and 25%, with differences under 50% off and 85% right in sign). RPBE met it. Trends between faces are barely tested. No measured case had a halogen, a precursor or a large ligand, or was on Mo or a silicide.", "In all 26 whole reactions that were checked against tabulated enthalpies (of metal halides, carbonyls and RuO₄), all four methods put the way from the gaseous precursor to the film too far uphill, by a mean 1.6 to 1.9 eV a molecule (47% to 57% of the mean size). Their spread doesn't show this error, and how it's shared among the steps is unknown.", "A random 162 steps were searched again on PET-MAD alone, about three times as hard and from another seed. In rev-vdW-DF2 its top was over 0.1 eV lower (about 14% of a typical barrier) in 24, and that much higher in 11. Only 10 of the lower ones were converged saddles that lead to the products, and those were at most 0.5 eV lower.", "As a test of the program alone, VASP made r²SCAN+rVV10 single points on the same structures for 1099 steps of smaller fragments without spin. Its barriers differed from our DFT code's by a mean 0.004 eV (0.6% of their mean size), and by at most 0.03."], "outcome": "The top is a saddle that was converged on DFT's forces, with a negative curvature along its mode. DFT relaxations from its two sides gave the structures before and after it. Those could stop at 0.05 eV/Å, so either may be a shelf and no true minimum. It's the highest point of a path of several stages, not all of which DFT followed. The reactants are still whole on both sides of this saddle, so it only changes how they're bound. ", "top_above_the_reactants_eV": {"rev-vdW-DF2": 0.93, "r²SCAN+rVV10": 0.93, "optB88-vdW": 0.88, "RPBE": 0.97, "range": "0.09 eV, 10% of their mean size (0.05 eV without RPBE)"}, "reaction_energy_eV": {"rev-vdW-DF2": -0.28, "r²SCAN+rVV10": -0.43, "optB88-vdW": -0.33, "RPBE": 0.19, "range": "0.62 eV, 202% of their mean size (0.15 eV without RPBE)", "signs": "differ, but only by RPBE's"}, "rates": {"about": "By transition-state theory, at kT/h over the highest in free energy of the top and the two sides, with no tunnelling, diffusion or count of equivalent paths. Where two fragments meet, a constant is per site, and is to be multiplied by both coverages. The adsorbate's atoms vibrate harmonically on a rigid slab, with imaginary modes and those under 50 cm⁻¹ raised to that, which understates the entropy of what is loosely bound.", "°C": [200, 300, 400], "forward": {"rev-vdW-DF2_zero_point_change_to_the_top_eV": -0.08, "rev-vdW-DF2_prefactor_over_the_top_at_300_°C_per_s": "4.9e+12", "log10_rate_constant_per_s": {"rev-vdW-DF2": [3.6, 5.2, 6.4], "r²SCAN+rVV10": [3.6, 5.2, 6.4], "optB88-vdW": [4.1, 5.6, 6.7], "RPBE": [3.2, 4.9, 6.1], "range": [0.9, 0.7, 0.6], "range_without_RPBE": [0.5, 0.4, 0.3]}}, "backward": {"rev-vdW-DF2_zero_point_change_to_the_top_eV": -0.02, "rev-vdW-DF2_prefactor_over_the_top_at_300_°C_per_s": "1.2e+13", "log10_rate_constant_per_s": {"rev-vdW-DF2": [0.4, 2.7, 4.2], "r²SCAN+rVV10": [-1.1, 1.4, 3.1], "optB88-vdW": [0.4, 2.6, 4.2], "RPBE": [5.0, 6.5, 7.5], "range": [6.1, 5.1, 4.4], "range_without_RPBE": [1.5, 1.3, 1.1]}}}, "in_rev-vdW-DF2": {"apart": {"Mo(C6H6)(NH2)*": "Mo to 4 Mo; C to 1 Mo; N to 1 Mo", "Mo(NH2)*": "Mo to 5 Mo and 1 N; N to 1 Mo", "C6H6*": "C to 1 Mo (×6)"}, "along_the_path": {"before": {"eV_against_the_top_on_the_structures_mesh": -0.93, "parting_Mo1–C2_Å": 2.26, "bonded": "Mo to 4 Mo; C to 1 Mo; N to 1 Mo"}, "top": {"eV_against_the_top_on_the_structures_mesh": 0.0, "parting_Mo1–C2_Å": 2.21, "bonded": "Mo to 4 Mo; C to 1 Mo; N to 1 Mo"}, "after": {"eV_against_the_top_on_the_structures_mesh": -0.97, "parting_Mo1–C2_Å": 2.17, "bonded": "Mo to 4 Mo; C to 1 Mo (×4); N to 1 Mo"}}, "at_the_top": {"bonds_to_the_slab_Å": {"Mo1–Mo(s)": [2.67, 2.69, 2.71, 2.84], "C4–Mo(s)": [2.38], "N14–Mo(s)": [2.13]}, "own_bonds_Å": {"Mo1–C2": 2.21, "Mo1–C4": 2.4, "C2–C4": 1.49, "C4–C6": 1.48, "C6–C8": 1.36, "Mo1–C10": 2.49, "C8–C10": 1.46, "Mo1–C12": 2.28, "C2–C12": 1.41, "C10–C12": 1.43, "Mo1–N14": 2.1}, "bader_charge_e": -0.39, "bader_charges_e": {"Mo1": 0.76, "C2": -0.17, "C4": -0.29, "C6": -0.05, "C8": -0.02, "C10": -0.14, "C12": -0.13, "N14": -1.17}, "work_function_eV": {"clean": 4.15, "with_it": 3.67}, "d_band_centre_of_the_bonded_atoms_when_clean_eV": -0.3, "largest_move_of_a_slab_atom_Å": 0.14, "wavenumbers_cm-1": "26i 66 91 109 137 150 177 197 256 301 378 415 466 493 520 561 581 606 666 670 694 731 778 838 847 867 901 938 965 995 1055 1089 1099 1220 1273 1336 1372 1408 1462 1538 2821 3008 3061 3071 3082 3088 3319 3403", "structure_Å": "Mo1 0.00 0.00 1.50; C2 -0.47 -1.54 3.01; H3 0.20 -2.37 3.23; C4 -1.61 -1.68 2.07; H5 -1.70 -2.72 1.71; C6 -2.89 -1.10 2.55; H7 -3.83 -1.67 2.49; C8 -2.80 0.13 3.12; H9 -3.67 0.70 3.45; C10 -1.46 0.64 3.40; H11 -1.37 1.65 3.79; C12 -0.44 -0.31 3.72; H13 0.38 -0.06 4.39; N14 1.44 1.49 1.83; H15 1.14 2.37 2.26; H16 2.30 1.17 2.28; Mo(s) -1.44 -1.44 -0.29; Mo(s) 1.57 1.54 -0.30; Mo(s) -1.38 1.50 -0.22; Mo(s) 1.50 -1.44 -0.21"}}, "run_times": ["a search for a fragment's poses with the learned potential PET-MAD (124 atoms): 853 s on 16 vCPUs (AMD EPYC).", "a search for a step's saddles with the learned potential PET-MAD (124 atoms): 5,139 s on 16 vCPUs (AMD EPYC).", "rev-vdW-DF2 search for a saddle and its ends in our DFT code, with the learned potential PET-MAD choosing the steps, 2 runs (124 atoms): 1,342 to 9,367 s each on 16 vCPUs (AMD EPYC, Intel Xeon).", "rev-vdW-DF2 relaxation of a slab in our DFT code (108 atoms): 56 s on 16 vCPUs (AMD EPYC).", "rev-vdW-DF2 single point on a slab in our DFT code, with a search for lower electronic states, 3 runs (108 to 124 atoms): 44 to 733 s each on 16 vCPUs (AMD EPYC, Intel Xeon).", "r²SCAN+rVV10 single point on a slab in our DFT code, with a search for lower electronic states, 2 runs (108 to 124 atoms): 206 to 528 s each on 16 vCPUs (AMD EPYC, Intel Xeon).", "optB88-vdW single point on a slab in our DFT code, with a search for lower electronic states, 2 runs (108 to 124 atoms): 107 to 309 s each on 16 vCPUs (Intel Xeon).", "RPBE single point on a slab in our DFT code, with a search for lower electronic states, 2 runs (108 to 124 atoms): 61 to 285 s each on 16 vCPUs (AMD EPYC, Intel Xeon).", "searches for saddles and their ends with a learned potential, and not DFT (124 atoms): 70 s on one shared H100.", "rev-vdW-DF2 force constants of an adsorbate by finite differences in our DFT code, 3 runs (124 atoms): 651 to 3,855 s each on 16 vCPUs (AMD EPYC, Intel Xeon)."]}